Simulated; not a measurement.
{"formula": "MgFe3Rh4", "space_group": "Pmmm", "property": "electric field gradients and quadrupole couplings", "method": {"name": "r²SCAN", "program": "dft", "known_error": "In our tests on 74 crystals, none a known magnet or with a U, 83 quadrupole couplings lay typically 10% from the measured ones, but small ones can be far off, and in four salts with nearly degenerate d orbitals Fe's Mössbauer splittings were mostly 1.6 to 3 times too large."}, "notes": ["The gradients are for atoms at rest. Vzz is the tensor's principal value of largest size. A coupling is the size of eQVzz/h, for the isotope's tabulated quadrupole moment Q (Stone, IAEA, INDC(NDS)-0833, 2021). A site's number counts its element's sites in the structure's order.", "The gradients are those of the magnetic state, whose order, uneven filling of the orbitals or slight distortion can give a site a gradient or an asymmetry that the structure's symmetry forbids. Where it makes a site's atoms differ, the largest is given. An NQR line leaves out the hyperfine field of that order, which would split it.", "The remaining notes are on the crystal's structure and ground state.", "r²SCAN puts the magnetic metals Cr, Fe and Co too low in energy beside many of their compounds, so one that has been made can seem unstable, most of all where that element is among its competing phases.", "r²SCAN can give a metal moments that are too large, or that the real one lacks, and can choose the wrong order."], "caution": "Some of these results are doubtful; see the notes after them.", "structure": {"cell": {"a": 3.006, "b": 4.273, "c": 8.527}, "sites": [["Mg", "1a", 0, 0, 0], ["Fe", "1c", 0, 0, 0.5], ["Fe", "2r", 0, 0.5, 0.2478], ["Rh", "1f", 0.5, 0.5, 0], ["Rh", "1h", 0.5, 0.5, 0.5], ["Rh", "2s", 0.5, 0, 0.2604]], "relaxed_in": "r²SCAN", "starting_structure": "a calculated one from the Alexandria database"}, "values": {"sites": {"Mg": {"Vzz_1e21_V_per_m2": -0.28, "asymmetry": 0.71, "Vzz_axis": "along b", "isotope": "25Mg", "quadrupole_coupling_size_MHz": 1.34, "highest_NQR_line_MHz": 0.37}, "Fe1": {"Vzz_1e21_V_per_m2": -0.89, "asymmetry": 0.0}, "Fe2": {"Vzz_1e21_V_per_m2": 0.24, "asymmetry": 0.06}, "Rh1": {"Vzz_1e21_V_per_m2": -2.47, "asymmetry": 0.63}, "Rh2": {"Vzz_1e21_V_per_m2": 1.38, "asymmetry": 0.11}, "Rh3": {"Vzz_1e21_V_per_m2": -1.23, "asymmetry": 0.93}}}, "ground_state": {"method": "r²SCAN", "program": "dft", "energy_above_hull_meV_per_atom": 10, "magnetic_order": "ferromagnetic"}, "notes_on_the_results": {"notes": ["At Fe1, Fe2, Rh1, Rh2 and Rh3, a coarser mesh of k-points may change the gradient by up to a quarter, or by 0.04 × 10²¹ V/m² where it is small.", "Where the asymmetry is near 1, Vzz's sign and axis say little.", "The remaining notes are on the crystal's structure and ground state.", "The crystal lies 10 meV per atom above another structure of this formula, one built by analogy with a form of MgRh₄Zn₃, in space group R-3m.", "The ground state leaves out spin–orbit coupling, which is strong on Rh, and can change or remove the moments, and with them the order and any gap."]}, "run_times": {"this_property": ["r²SCAN single point with electric field gradients, 2 runs (8 atoms, spin-polarised): 57 s (1,650 k-points) and 99 s (3,528 k-points) on 16 vCPUs (AMD EPYC)."]}}